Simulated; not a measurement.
{"reaction": "SMe2 → SMe + Me", "what": "Loss of Me from dimethylsulfur as a radical, in the gas", "ligands": {"Me": "methyl"}, "about": "Each species is calculated as one uncharged molecule in vacuum, in its lowest form found, whatever its form in a real solid, liquid or vapour. Molecules are chosen to fill series, and some have never been made.", "series": ["Loss of Me from MMe2 as a radical, in the gas", "Loss of X from SX2 as a radical, in the gas"], "method": {"program": "The DFT code, in Gaussian basis sets, with all electrons and scalar relativity (X2C).", "structures": "Shapes, conformers and spins were searched with the learned potential OrbMol-v2. The lowest few of each spin were then relaxed in PBE0-D3(BJ), which also gave the harmonic vibrations. That used x2c-TZVPPall on C and H, and the energies' basis on other atoms.", "energies": "Single points on those structures, each with a search for lower electronic states, in x2c-TZVPPall (quadruple zeta from K on) with added diffuse functions, and with no counterpoise correction. Open shells are unrestricted, and so is a singlet where that lowers it. Each species has the spin that is lowest in ωB97M-V, which is the main method. ωB97M(2) is a double hybrid.", "CCSD(T)": "On restricted Hartree–Fock orbitals, in x2c-TZVPPall, plus MP2's change on going to x2c-QZVPPall with added diffuse functions. Hf to Hg instead have cc-pwCVTZ-PP and cc-pwCVQZ-PP, with core potentials. The valence is correlated, with any shells just under it, and the rest is frozen. It isn't extrapolated to a complete basis.", "thermal_terms": "An ideal gas at 1 bar, of rigid rotors with PBE0-D3(BJ)'s unscaled harmonic vibrations. The entropy of modes under about 100 cm⁻¹ is damped by Grimme's formula. Only one conformer counts, so entropies and free energies of floppy molecules are rough. All the methods share these terms, and the spin–orbit shift.", "charges_and_bond_orders": "Intrinsic charges and spin populations come from the DFT code's own form of intrinsic atomic orbitals, and bond orders are Wiberg–Mayer indices in similar orbitals.", "spin_orbit_coupling": "Only degenerate radicals' first-order lowering is counted, from their PBE0 orbitals, or for a free atom from the DFT code's built-in PBE atom."}, "check_against_measurements": "This reaction counts as unchecked, as the check had too few cases like it. On 36 measured main-group bond enthalpies (nearly all to H, halogens or alkyls, and none of them to Ga or In), ωB97M-V is off by a mean of 10 kJ/mol (3.1%), and passes the marks that were set beforehand.", "check_of_the_search": "Of 139 random reactions that were searched again, with 2.5 times the effort and other random starts, 0 of 263 species and 2 of 32 saddles came out over 4 kJ/mol lower. The largest fall in a barrier was 41 kJ/mol (13%). The reaction enthalpies moved by a mean of 0.1 kJ/mol (0.04%). That leaves out 1 whose repeat hadn't ended.", "products_less_reactants": {"enthalpy_at_298_K_kJ_per_mol": {"ωB97M-V": 307.1, "PBE0-D3(BJ)": 300.0, "r²SCAN-D4": 281.5, "ωB97M(2)": 308.9, "CCSD(T)": 300.2}, "agreement": "The 5 values agree on its sign. They span 27 kJ/mol, or 9% of ωB97M-V's.", "its_parts_kJ_per_mol": {"ωB97M-V electronic energy": 329.8, "spin–orbit shift": -2.2, "PBE0-D3(BJ) zero-point energy": -27.2, "heating to 298 K": 6.7}, "PBE0-D3(BJ)_entropy_at_298_K_J_per_mol_K": 156, "ωB97M-V_Gibbs_energy_at_1_bar_kJ_per_mol": {"298 K": 261, "500 K": 228, "700 K": 196}, "D3(BJ)_dispersion's_part_of_PBE0's_value_kJ_per_mol": 5.9}, "the_broken_bond_in_PBE0-D3(BJ)": {"ligand": "Me", "distances_Å": {"S–C": 1.796}, "bond_order": 1.03, "relaxed_force_constant_N_per_m": 316, "ligand's_intrinsic_charge_e": -0.05, "ligand's_Bader_charge_e": -0.01, "electronic_energy_to_part_the_unrelaxed_fragments_kJ_per_mol": 354, "their_relaxation_afterwards_kJ_per_mol": {"the rest": 0, "the ligand": -31}}, "ceilings_on_the_rate": {"method": "A rough ceiling, as no path was searched: the equilibrium constant, times the rate at which the two products would rejoin if every collision of hard spheres 5 Å across did so, and at most kT/h. A barrier to rejoining, a change of spin or the need to line up makes the real rate lower, perhaps by powers of ten. It's the forward rate alone, in the high-pressure limit, so a small molecule at a reactor's pressure can be far slower, and a surface far faster. The rates aren't checked against measurements, and an error of 10 kJ/mol changes one 8-fold at 300 °C. The methods share their entropies, whose error can be tenfold too, and isn't in the spread.", "200 °C": {"log10_of_the_rate_per_s": {"ωB97M-V": -15.6, "PBE0-D3(BJ)": -14.8, "r²SCAN-D4": -12.8, "ωB97M(2)": -15.8, "CCSD(T)": -14.9}, "spread_across_methods_in_powers_of_ten": 3.0, "in_ωB97M-V": {"set_by": "the products' parting", "ΔH_kJ_per_mol": 309, "log10_of_the_prefactor_of_exp(−ΔH/RT)_per_s": 18.5}}, "300 °C": {"log10_of_the_rate_per_s": {"ωB97M-V": -9.7, "PBE0-D3(BJ)": -9.1, "r²SCAN-D4": -7.4, "ωB97M(2)": -9.9, "CCSD(T)": -9.1}, "spread_across_methods_in_powers_of_ten": 2.5, "in_ωB97M-V": {"set_by": "the products' parting", "ΔH_kJ_per_mol": 309, "log10_of_the_prefactor_of_exp(−ΔH/RT)_per_s": 18.5}}, "400 °C": {"log10_of_the_rate_per_s": {"ωB97M-V": -5.5, "PBE0-D3(BJ)": -5.0, "r²SCAN-D4": -3.6, "ωB97M(2)": -5.7, "CCSD(T)": -5.0}, "spread_across_methods_in_powers_of_ten": 2.1, "in_ωB97M-V": {"set_by": "the products' parting", "ΔH_kJ_per_mol": 309, "log10_of_the_prefactor_of_exp(−ΔH/RT)_per_s": 18.4}}}, "species": [{"species": "SMe2", "name": "dimethylsulfur", "formula": "C2H6S", "spin": "singlet", "starts_relaxed": {"by the learned potential": 16, "by DFT, until clearly higher": 1}, "in_PBE0-D3(BJ)": {"bonds_to_the_centre": [{"ligand": "Me", "count": 2, "distances_Å": {"S–C": 1.796}, "bond_order": 1.03, "relaxed_force_constant_N_per_m": 316, "ligand's_intrinsic_charge_e": -0.05}], "angles_degrees": {"C–S–C": [99]}, "centre's_charge_e": {"intrinsic": 0.11, "Bader": 0.03}, "dipole_moment_D": 1.6, "highest_filled_level_eV": -6.26, "orbital_gap_eV": 6.09, "zero_point_energy_kJ_per_mol": 198.8, "entropy_at_298_K_J_per_mol_K": 283, "strongest_harmonic_infrared_bands_[cm⁻¹,km/mol]": [[1051, 11], [1468, 33], [3046, 57], [3122, 22], [3151, 11]], "atoms_Å": "S 0.000 0.000 0.000; C 1.461 0.038 1.043; H 1.164 0.470 1.999; H 1.847 -0.967 1.217; H 2.242 0.661 0.605; C 0.715 -0.729 -1.478; H 1.505 -0.097 -1.886; H 1.110 -1.725 -1.273; H -0.083 -0.813 -2.215"}}, {"species": "SMe", "name": "methylsulfur", "formula": "CH3S", "spin": "doublet", "⟨S²⟩_in_ωB97M-V": 0.753, "starts_relaxed": {"by the learned potential": 16, "by DFT, until clearly higher": 3}, "in_PBE0-D3(BJ)": {"bonds_to_the_centre": [{"ligand": "Me", "count": 1, "distances_Å": {"S–C": 1.782}, "bond_order": 1.08, "relaxed_force_constant_N_per_m": 316, "ligand's_intrinsic_charge_e": -0.01}], "centre's_charge_e": {"intrinsic": 0.01, "Bader": -0.02}, "centre's_intrinsic_spin_population": 0.97, "dipole_moment_D": 1.71, "highest_filled_level_eV": -6.62, "orbital_gap_eV": 2.85, "zero_point_energy_kJ_per_mol": 93.4, "entropy_at_298_K_J_per_mol_K": 244, "strongest_harmonic_infrared_bands_[cm⁻¹,km/mol]": [[578, 38], [1364, 9], [1464, 14], [3031, 4], [3110, 13]], "atoms_Å": "S 0.000 0.000 0.000; C -0.345 -0.430 -1.695; H -1.298 -0.021 -2.031; H 0.447 0.030 -2.296; H -0.303 -1.507 -1.856"}}, {"species": "Me", "name": "methyl radical", "formula": "CH3", "smiles": "[CH3]", "spin": "doublet", "⟨S²⟩_in_ωB97M-V": 0.753}], "run_times": ["search over shapes, conformers and spins, with the learned potential OrbMol-v2, 3 runs (4 to 9 atoms): 13 to 23 s each on 4 vCPUs (AMD EPYC).", "PBE0-D3(BJ) relaxations and vibrations, in the DFT code, 3 runs (4 to 9 atoms): 14 to 65 s each on 4 vCPUs (AMD EPYC, Intel Xeon).", "single points in four functionals, with PBE0's charges and bond orders, in the DFT code, 3 runs (4 to 9 atoms): 15 to 41 s each on 4 vCPUs (AMD EPYC).", "CCSD(T) in a triple-zeta basis, and MP2 in a quadruple-zeta one, in the DFT code (9 atoms): 17 s on 8 vCPUs (AMD EPYC).", "CCSD(T) in a triple-zeta basis, and MP2 in a quadruple-zeta one, in the DFT code, 2 runs (4 to 5 atoms): 4 to 22 s each on 4 vCPUs (AMD EPYC).", "PBE0-D3(BJ) single points of the two unrelaxed fragments, in the DFT code (5 atoms): 7 s on 4 vCPUs (AMD EPYC)."]}